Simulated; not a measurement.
{"formula": "ZnV2O6", "space_group": "C2/m", "property": "point defect", "of": {"defect": "interstitial Zn"}, "method": {"name": "HSE06 supercell at one k-point, with the atoms relaxed from where r²SCAN left them after a search in PBEsol, and corrected for its size, with r²SCAN's changes of energy in a larger supercell of 144 atoms", "program": "VASP 6.6.1, with our DFT code for the band gap and the permittivities, and pydefect 0.10.1 for the correction", "known_error": "This sort of defect wasn't checked systematically, but donors' levels deeper than 0.1 eV were 0.3 eV from measured ones on average, and anion vacancies' 0.5 eV; those tests had no larger supercell and no relaxation in the hybrid."}, "notes": ["Charges from +2 to 0 were calculated, in a supercell of 72 atoms whose images lie 9.6 Å apart. There, at one mean-value k-point, away from Γ, VASP relaxed 16 defect structures with PBEsol, and then, with r²SCAN, the best at each charge that the defect held. A relaxation stops, often at its first step in the second functional, once it is predicted to gain under 4 meV more in the first or 8 meV in the second, and that gain is counted. One that runs out of steps may have up to 50 meV left. The size correction (after Kumagai and Oba) uses a static permittivity of 10 to 27 by axis.", "Only its likeliest places were calculated, so a lower one may have been missed.", "The remaining notes are on the crystal's structure and ground state.", "A measured crystal that otherwise matches it is reported with a distortion to a lower symmetry, which the calculated one lacks.", "In our tests on thirteen oxides of pentavalent V, the gap in r²SCAN was from 13% narrower than the measured one to 30% wider, and more often wider."], "caution": "Some of these results are doubtful; see the notes after them.", "values": {"stable_charges": null, "transition_levels": null}, "structure": {"cell": {"a": 9.265, "b": 3.478, "c": 6.632, "beta": 110.34}, "sites": [["Zn", "2a", 0, 0, 0], ["V", "4i", 0.1958, 0, 0.6607], ["O", "4i", 0.0379, 0, 0.7276], ["O", "4i", 0.3059, 0, 0.4325], ["O", "4i", 0.3458, 0, 0.8888]], "relaxed_in": "r²SCAN", "starting_structure": "a calculated one from the Materials Project"}, "ground_state": {"method": "r²SCAN", "program": "our DFT code", "energy_above_hull_meV_per_atom": 4, "magnetic_order": "none"}, "notes_on_the_results": {"notes": ["VASP then relaxed the perfect cell and three of the defect's structures in HSE06, on the same lattice. The perfect cell's atoms moved by up to 0.04 Å, which gained 0.35 eV, and the defect's structures were given the same moves beforehand. The valence-band top is the perfect cell's highest level, moved by r²SCAN's step from its k-point to the true top. The gap of 3.99 eV is HSE06's by our DFT code on r²SCAN's structure, plus the 0.17 eV by which relaxing widened it at the cell's k-point.", "With r²SCAN, VASP also relaxed the states that are stable or nearly so in a larger supercell, of 144 atoms whose images lie 12.6 Å apart, and corrected them likewise. That changed their energies by −0.02 eV at +2 and −0.01 eV at +1. HSE06 wasn't run in that cell, and its energies at those charges are given the same changes.", "Its levels in HSE06 aren't settled, since not every run finished soundly.", "Counting from the valence-band top, the study from r²SCAN's energies, in HSE06's gap of 3.82 eV on r²SCAN's structure, has (+2/+1) at 2.51 eV; (+1/0) not settled.", "These further numbers aren't settled. By HSE06's own states, at +2 and +1, (+2/+1) lies 1.71 eV below the conduction-band bottom."]}, "run_times": {"this_property": ["Our DFT code, r²SCAN single point (9 atoms, 108 k-points): 6 s on 4 vCPUs (AMD EPYC).", "Our DFT code, HSE06 single point with band energies (9 atoms, 108 k-points, bands at 6 k-points): 59 s on 16 vCPUs (AMD EPYC).", "Our DFT code, r²SCAN single point with band energies (9 atoms, 240 k-points, bands at 4 k-points): 9 s on 4 vCPUs (AMD EPYC).", "Our DFT code, r²SCAN DFPT Γ-point phonons, permittivity and Born charges with their ground state (9 atoms, 144 k-points, further k-points of its own for the field's response): 16 s on 16 vCPUs (AMD EPYC).", "pydefect, finite-size charge corrections, 15 runs: 2 to 5 s each on 4 vCPUs, summing to 41 s.", "Its runs, timed or not, include those on the perfect crystal, and the semilocal search for the defect's structures."]}}